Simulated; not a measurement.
{"formula": "La3SbS6", "space_group": "Cmc2_1", "property": "point defect", "of": {"defect": "S on Sb's site"}, "method": {"name": "HSE06 supercell at one k-point, with the atoms held where r²SCAN+rVV10 left them after a search in PBEsol, and corrected for its size", "program": "VASP 6.6.1, with our DFT code for the band gap and the permittivities, and pydefect 0.10.1 for the correction", "known_error": "This sort of defect wasn't checked systematically, but donors' levels deeper than 0.1 eV were 0.3 eV from measured ones on average, and anion vacancies' 0.5 eV; it binds localised holes less deeply than our study in r²SCAN, by up to 2 eV in the widest gaps."}, "notes": ["Charges from +1 to −1 were calculated, in a supercell of 60 atoms whose images lie 11.3 Å apart. There, at one mean-value k-point, away from Γ, VASP relaxed twelve defect structures with PBEsol, and then, with r²SCAN+rVV10, the best at each charge that the defect held. A relaxation stops, often at its first step in the second functional, once it is predicted to gain under 4 meV more in the first or 8 meV in the second, and that gain is counted. One that runs out of steps may have up to 50 meV left. The size correction (after Kumagai and Oba) uses a static permittivity of 14 to 35 by axis.", "Only the nearest neighbours are listed, so longer bonds may be left out.", "The remaining notes are on the crystal's structure and ground state.", "The gap in r²SCAN+rVV10 is typically 20 to 30% too narrow, by our tests."], "caution": "Some of these results are doubtful; see the notes after them.", "values": {"host_band_gap_eV": 1.99, "stable_charges": null, "transition_levels": [{"charges": "+1/-1", "above_valence_band_eV": null, "below_conduction_band_eV": null}]}, "structure": {"cell": {"a": 11.065, "b": 13.846, "c": 7.078}, "sites": [["La", "4a", 0, 0.0998, 0], ["La", "8b", 0.186, 0.3979, 0.0814], ["Sb", "4a", 0, 0.326, 0.6091], ["S", "4a", 0, 0.2699, 0.2306], ["S", "4a", 0, 0.4849, 0.8358], ["S", "8b", 0.162, 0.2412, 0.7846], ["S", "8b", 0.1638, 0.024, 0.2892]], "relaxed_in": "r²SCAN+rVV10", "starting_structure": "a calculated one from the Alexandria database"}, "ground_state": {"method": "r²SCAN+rVV10", "program": "our DFT code", "energy_above_hull_meV_per_atom": 49, "magnetic_order": "none"}, "notes_on_the_results": {"notes": ["VASP then ran HSE06 on three of the defect's structures and on the perfect cell, with the atoms held. Those are the states that were stable in r²SCAN or might become so, and the hybrid hasn't tested any other charge. The valence-band top is the perfect cell's highest level, moved by r²SCAN's step from its k-point to the true top, and the gap of 2.0 eV is HSE06's by our DFT code. These values leave out spin–orbit coupling, which narrows the ground state's gap by 0.02 eV.", "As the Fermi level rises through the gap, the defect's charge seems to go from +1 to −1. (+1/−1) isn't settled: at a charge of 0, the study in r²SCAN, with self-interaction taken out, traps its hole, and the hybrid binds it less than that study does, and by under 0.6 eV if at all, on a structure from that study. Whatever that state's energy, the charges +1 and −1 cross 0.39 eV above the valence-band top and 1.60 eV below the conduction-band bottom, so the acceptor level is at least that deep. The charge of +1 may not be stable at all, since the state at a charge of 0 may lie lower.", "Counting from the valence-band top, the study from r²SCAN+rVV10's energies, in the same gap, has (0/−1) at 0.71 eV. That study's energy at a charge of 0 isn't plain r²SCAN's, whose self-interaction tends to spread a carrier. The trapped hole's energy is taken from its orbital, as calculated in the same structure without that carrier.", "At a charge of +1, it has 3 S at 2.05 to 2.09 Å, where Sb had 4 S at 2.48 to 2.79 Å (of which 1 S is now 3.20 Å away), and lies 0.5 Å off the site, and one S atom has moved 0.9 Å towards the defect's site. At a charge of −1, it has 2 S at 2.11 Å, where Sb had 4 S at 2.48 to 2.79 Å (of which 2 S are now 3.11 to 3.81 Å away), and lies 1.2 Å off the site.", "With self-interaction taken out, the study in r²SCAN traps a hole 0.71 eV from the valence-band top, at a charge of 0. Methods can differ by half an eV or more on such a carrier, even on one structure.", "At a charge of 0 and −1 at least one starting structure didn't settle, or rearranged the whole cell, and is left out. Much of the conduction-band bottom lies on La, whose 4f levels r²SCAN+rVV10 misplaces, so the defect's levels are less sure than usual.", "These further numbers aren't settled. A state at a charge of 0 isn't counted, since a carrier is bound less than in r²SCAN with its self-interaction taken out. If it is counted, then by HSE06's own states, at +1, 0 and −1, the metastable (0/−1) lies 0.25 eV above the valence-band top.", "No starting structure put a second hole into the first one's distortion, so a state with two may lie lower than any here, which would deepen its level or add one."]}, "run_times": {"this_property": ["Our DFT code, r²SCAN single point (20 atoms, 16 k-points): 22 s on 4 vCPUs (AMD EPYC).", "Our DFT code, r²SCAN single point (20 atoms, 90 k-points): 33 s on 16 vCPUs (Intel Xeon).", "Our DFT code, r²SCAN single point with band energies, 2 runs (20 atoms, 16 k-points): 20 s (bands at 40 k-points) and 33 s (bands at 48 k-points) on 16 vCPUs (AMD EPYC).", "Our DFT code, HSE06 single point with band energies (20 atoms, 16 k-points, bands at 4 k-points): 3.6 min on 16 vCPUs (AMD EPYC).", "Our DFT code, r²SCAN single point with band energies (20 atoms, 36 k-points, bands at 4 k-points): 49 s on 4 vCPUs (Intel Xeon).", "Our DFT code, r²SCAN DFPT Γ-point phonons, permittivity and Born charges with their ground state (20 atoms, 32 k-points, further k-points of its own for the field's response): 68 s on 16 vCPUs (AMD EPYC).", "pydefect, finite-size charge corrections, 17 runs: 2 to 4 s each on 4 vCPUs (AMD EPYC), summing to 44 s.", "Its runs, timed or not, include those on the perfect crystal, and the semilocal search for the defect's structures."]}}